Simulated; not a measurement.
{"formula": "TlNiCo3O8", "space_group": "C2/m", "property": "band gap", "method": {"name": "HSE06, without phonons or spin–orbit coupling, but for the values that name the coupling", "program": "dft", "known_error": "In our tests on 44 magnetic insulators of 3d metals, HSE06 missed the measured gap, mostly an edge of absorption, by 0.7 eV on average, and was usually too wide."}, "notes": ["Whether the gap is direct is judged in the zone of the magnetic cell, which is twice as large as the crystal's primitive cell and folds its bands.", "HSE06 can hold up moments and open a false gap in a compound that is really a metal, as many with one d electron or a mixed valence are.", "That is with the moments along c, and is only an estimate, since a magnet's band edges may be other states in the two methods.", "The remaining notes are on the crystal's structure and ground state.", "r²SCAN+U can choose the wrong magnetic order, or give one to a crystal that really has none.", "With a U, an order of the d orbitals can distort a crystal far more than it really does."], "values": {"band_gap_eV": 1.26, "gap_type": "indirect", "least_direct_gap_eV": 1.47, "band_gap_with_spin_orbit_eV": 1.26, "sizes_of_the_largest_moments_within_atomic_spheres_μB": {"Co": 0.98, "Ni": 0.95}}, "structure": {"cell": {"a": 9.811, "b": 5.621, "c": 6.526, "beta": 122.82}, "sites": [["Tl", "2a", 0, 0, 0], ["Ni", "2d", 0, 0.5, 0.5], ["Co", "2c", 0, 0, 0.5], ["Co", "4f", 0.25, 0.25, 0.5], ["O", "4i", 0.2244, 0, 0.6713], ["O", "4i", 0.2463, 0, 0.3027], ["O", "8j", 0.0214, 0.2492, 0.3244]], "relaxed_in": "r²SCAN+U (U = 2.4 eV on Ni and 2.3 eV on Co)", "starting_structure": "a calculated one, made by putting other elements into a structure from the Materials Project or the Crystallography Open Database and relaxing it with the learned potential PET-OMat"}, "ground_state": {"method": "r²SCAN+U", "program": "dft", "energy_above_hull_meV_per_atom": 87, "band_gap_eV": 0.19, "band_gap_with_spin_orbit_eV": 0.19, "magnetic_order": "antiferromagnetic"}, "notes_on_the_results": {"notes": ["Spin–orbit coupling doesn't change the gap in r²SCAN+U on this structure, and so is taken not to change HSE06's.", "The coupling changes the ground state's gap by at most a third, and on average narrows its direct gaps by under a third of the least one, so the bands are taken not to be inverted by it.", "The remaining notes are on the crystal's structure and ground state.", "The crystal's relaxation began in space group R-3m with 13 atoms in the primitive cell, and didn't keep that symmetry."]}, "run_times": {"this_property": ["HSE06 single point with band energies (26 atoms, 30 k-points, bands at 6 k-points, spin-polarised): 66 s on 16 vCPUs (AMD EPYC).", "HSE06 single point with band energies (26 atoms, 30 k-points, bands at 14 k-points, spin-polarised): 3.0 min on 16 vCPUs (Intel Xeon).", "Together these used 66 vCPU-minutes."]}}